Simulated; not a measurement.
{"property": "binding of a point defect to a dislocation", "host": "SiC", "host_structure": "4H", "dislocation": "basal 90° Shockley partial", "burgers_vector": "1/3⟨1-100⟩, 1.78 Å long", "line": "⟨11-20⟩", "glide_plane": "(0001)", "core": "C core", "form": "glide set, with the single-period reconstruction, which in r²SCAN lies 0.08 eV/Å above the lowest form found", "defect": "Sn in place of Si", "series": ["Substitutes for Si, and its vacancy, at the basal 90° Shockley partial (C core; single period) in 4H-SiC, by defect", "Sn in place of Si at the dislocations of 4H-SiC, by dislocation"], "definition": "The defect's energy in the perfect crystal less that at its best place found at the core, each over the same cell without it, so that a positive value means attraction. The defect is defined by the atoms added and removed, and may take any shape. The main value has the Fermi level at the middle of each method's own gap, and on each side the charge that HSE06 makes stable there, among those found. The cores' own bands keep their filling.", "cell": "A periodic cell of 896 atoms, 12.3 Å long along the line, has two straight dislocations of opposite sign, joined by a ribbon of single Shockley stacking fault. Each lies 19 Å from the nearest other, and the cell was strained to cancel its mean stress, except along the line. The two cores are chemically unlike. One dislocation takes the defect.", "method": "Plane-wave PAW DFT in our DFT code, at 0 K, with no vibrations or spin–orbit coupling. Every run has a cutoff of 330 eV (the middle of its fade, and below the program's default for many elements) and Gaussian smearing of 0.01 eV. r²SCAN relaxed the structures, at its own lattice. The values in HSE06 and a dielectric-dependent r²SCAN hybrid (15.1% exact exchange, which is 1/ε∞ in r²SCAN) are single points on those. Each supercell's energy follows our DFT code's search for lower electronic states, magnetic ones included. The reference is a perfect supercell of 896 atoms with the same length along the line. Forces are under 0.02 eV/Å, at the k-point (¼, ¼, ¼). Charged cells have Kumagai and Oba's correction, with r²SCAN's static permittivity (a mean of 10.0), and the two cells are aligned by the potential at the atoms farthest from the cores. A charge counts only where our own test finds its carriers bound to the defect, and not spread through the cell or along a core. A carrier that only a hybrid's own relaxation would trap is missed.", "search": "At the core the learned potential PET-MAD made 56 relaxations, from unlike sites and from random leaps. At each charge of the main search another learned potential relaxed 33 starts. DFT relaxed 21 structures: the lowest of those and some sites picked for their strain or bonding, and at other charges its own lowest and some with a bond opened. The perfect crystal was searched likewise, with 6 in DFT.", "known_errors": "This kind of calculation missed its small check against measurements. In Si, r²SCAN binds neutral O 44% and neutral B 90% more strongly than measured, and neutral Au 53% more weakly, though measurements average over sites. A weaker check of sites, mostly against images of nitride alloys, passed with 9 of 10: in eight cases in GaN, AlN and diamond (four from one experiment) r²SCAN puts the solute on the observed side of the core, as its size alone would, and in GaN it picks the dislocation that gathers more Al, but not the one that gathers more Mg. Binding energies in other hosts, and the charge levels, are unchecked. In 15 repeats, a cell with 1.8 times the atoms changed r²SCAN's binding by 0.025 eV (3%) on average, and by up to 0.08 eV (20%) for a charged dopant in GaAs. In 5, a longer line changed it by 0.016 eV (1%) on average. In 29 random cases, two searches from different seeds, one twice as wide and neither with exchanges of atoms, gave main values within 0.05 eV in 25. For a vacancy and an interstitial in SiC they differed by 0.6 and 0.7 eV (19 and 66%). In 6 cases the energy at some charge differed by over 0.1 eV, so the other charges and the levels are less sure. On 67 bindings in 14 semiconductors, r²SCAN in VASP differed by 0.024 eV (2%) on average, and at most by 0.18 eV (43%), for Cu in InP. That leaves out five in which VASP ended in another spin state, and those in which it gave no value. In 58 tests of r²SCAN, PBEsol and RPBE on small cells, these settings gave forces within 0.5% of those at 600 eV with the default cores.", "doubts": ["Some of these results are doubtful; see the notes after them."], "charge": {"at_the_core": 0, "in_the_perfect_crystal": 0}, "binding_energy_eV": {"r²SCAN": 0.91, "HSE06": 0.89, "dielectric-dependent r²SCAN hybrid": 0.92}, "agreement": "All find attraction. They span 0.03 eV, or 3% of their mean size.", "by_charge": {"+2": {"r²SCAN at the core": "leaves holes in a band", "r²SCAN in the perfect crystal": "leaves holes in a band"}, "0": {"r²SCAN at the core": "4 C at 2.10–2.15 Å, 0.0 μB", "r²SCAN in the perfect crystal": "4 C at 2.09 Å, 0.0 μB", "binding_eV": {"r²SCAN": 0.91, "HSE06": 0.89}}, "−1": {"r²SCAN at the core": "5 C at 2.15–2.49 Å, 1.0 μB", "r²SCAN in the perfect crystal": "not calculated"}, "−2": {"r²SCAN at the core": "5 C at 2.17–2.56 Å, 0.0 μB", "r²SCAN in the perfect crystal": "leaves electrons in a band"}}, "charge_levels": {"about": "Transitions between the charges that count, in eV above the perfect crystal's valence edge, so with no shallow, hydrogen-like ones. HSE06 has only the charges that r²SCAN makes stable in or near its gap, at the core or in the crystal. The core's are given only within the window in which the clean core stays neutral, as judged by the clean array's bands and by opening a bond to trap two carriers.", "r²SCAN": {"crystal's_gap": 2.61, "in_the_perfect_crystal": "none found", "window": [0.51, 2.07], "at_the_core": {"0/−2": 1.79}, "binding_eV_with_the_Fermi_level_at_the_window's_ends": [0.91, 1.48]}, "HSE06": {"crystal's_gap": 3.14, "in_the_perfect_crystal": "none found", "window": [0.51, 2.61], "at_the_core": {"0/−2": 2.31}, "binding_eV_with_the_Fermi_level_at_the_window's_ends": [0.89, 1.49]}}, "by_place": {"about": "r²SCAN's binding at each unlike place that it relaxed, with the charge 0 there and in the perfect crystal. The crystal has hexagonal and cubic sites, and the reference is the lower, so a place of the other sort includes their difference.", "columns": ["x from the core's middle (Å)", "y", "the clean site's volume (% over the crystal's)", "nearest atoms", "binding (eV)"], "rows": [[0.4, 3.1, 6.3, "4 C at 2.10–2.15 Å", 0.91], [-2.4, 3.2, 3.5, "4 C at 2.11–2.13 Å", 0.53], [-1.7, 0.7, 2.1, "4 C at 2.05–2.19 Å", 0.52], [1.6, 0.6, 2.7, "4 C at 2.05–2.17 Å", 0.46], [-5.8, -9.4, 0.3, "4 C at 2.08–2.09 Å", -0.13, "between the dislocations"], [-1.2, 0.6, 2.1, "5 C at 2.14–2.51 Å", -0.51], [1.2, -1.9, -5.9, "4 C at 2.05–2.10 Å", -0.65]]}, "structures_in_r²SCAN": {"about": "Of the main states. Atoms are given in Å from the guest, with z along the line, and at the core y normal to (0001). The crystal's nearest neighbours are 1.89 Å apart. A Löwdin charge depends on its basis, and suits only a comparison of the two places.", "clean_core": {"period_ang": 3.08, "in_6.16_ang_of_line": {"rings_of_3_4_5_or_7_atoms": {"5": 2, "7": 6}, "atoms_without_their_four_usual_neighbours": {"C bonded to 1 C and 3 Si": 4}}, "shortest_and_longest_bonds_ang": {"Si–C": [1.82, 1.99], "C–C": [1.72, 1.72]}, "least_and_greatest_bond_angle_deg": [96, 134]}, "at_the_core": {"ang_from_the_core's_middle": 3.1, "side": "away from the extra half-plane (stretched)", "clean_site's_Voronoi_volume_percent_over_the_crystal's": 6.3, "clean_site's_neighbours": {"C": 4}, "electron's_potential_energy_at_the_clean_site_over_the_far_atoms'_eV": -0.33, "nearest_atoms": "4 C at 2.10–2.15 Å", "ang_off_its_site": 0.05, "host_atoms_that_moved_over_0.3_bonds": 0, "Lowdin_charge_e": 1.09, "moment_added_to_the_cell_muB": 0.0, "atoms": ["Sn 0.00 0.00 0.00", "C 1.09 -0.65 -1.67", "C 1.11 -0.65 1.71", "C 0.01 2.14 -0.07", "C -2.04 -0.63 -0.23", "Si 0.05 0.01 3.08", "Si 1.22 -2.51 -1.32", "Si -2.80 0.09 1.35", "Si 0.04 0.01 -3.15", "Si -0.90 2.66 1.47", "Si 2.82 0.09 -1.55", "Si 1.82 2.67 -0.05", "Si 2.83 0.09 1.58", "Si -0.90 2.66 -1.64", "C 0.39 -3.23 0.35", "Si -2.08 -2.50 -0.43", "Si -2.79 0.09 -1.77", "Si 1.22 -2.52 1.82"]}, "in_the_perfect_crystal": {"nearest_atoms": "4 C at 2.09 Å", "ang_off_its_site": 0.0, "host_atoms_that_moved_over_0.3_bonds": 0, "Lowdin_charge_e": 1.09, "moment_added_to_the_cell_muB": 0.0, "relaxation_volume_from_the_cell's_pressure_ang3": 9.6, "atoms": ["Sn 0.00 0.00 0.00", "C -0.99 -0.70 -1.70", "C -0.99 -0.70 1.70", "C 1.97 -0.70 0.00", "C 0.00 2.09 0.00", "Si -0.02 -0.01 -3.12", "Si -0.02 -0.01 3.12", "Si 2.71 -0.01 -1.55", "Si 2.71 -0.01 1.55", "Si -2.70 -0.01 -1.57", "Si -2.70 -0.01 1.57", "Si 1.80 2.56 0.00", "Si -0.90 2.57 -1.56", "Si -0.90 2.57 1.56", "Si 1.81 -2.56 0.00", "Si -0.91 -2.56 1.57", "Si -0.91 -2.56 -1.57"]}}, "notes_on_the_results": {"doubts": ["With the guest replaced by Si again, the dislocation relaxed up to 0.37 eV below the clean cell in r²SCAN. In every method such a fall is taken off the binding of each state whose core has changed in that way, which the main one's hasn't. A state that is only about halfway there is unsure by the whole fall, and a level includes any difference between its two charges' falls."]}, "run_times": ["r²SCAN relaxation of the host alone in the dipole's cell, with a search for lower electronic states, in our DFT code (896 atoms): 529 s on 32 vCPUs (AMD EPYC).", "a search of a defect's sites and shapes, with the learned potential PET-MAD, 2 runs (896 atoms): 229 to 290 s each on 16 vCPUs (AMD EPYC).", "r²SCAN relaxation of the defect in the dipole's cell, with a search for lower electronic states, in our DFT code, 21 runs (896 atoms): 33 to 236 s each on one H100.", "relaxations with a learned potential, and not DFT, 7 runs (896 atoms): 6 to 12 s each on one shared H100.", "r²SCAN relaxation of the host after the guest has left, in the dipole's cell, with a search for lower electronic states, in our DFT code, 3 runs (896 atoms): 44 to 46 s each on one H100.", "HSE06 single point of the defect in the dipole's cell, with a search for lower electronic states, in our DFT code, 2 runs (896 atoms): 62 to 65 s each on one H100.", "HSE06 single point of the host alone in the dipole's cell, with a search for lower electronic states, in our DFT code (896 atoms): 61 s on one H200.", "HSE06 single point of the host after the guest has left, in the dipole's cell, with a search for lower electronic states, in our DFT code (896 atoms): 60 s on one H100.", "r²SCAN relaxation of carriers that the clean core traps, in the dipole's cell, with a search for lower electronic states, in our DFT code, 2 runs (896 atoms): 3,020 to 3,118 s each on 32 vCPUs (AMD EPYC).", "dielectric-dependent r²SCAN hybrid single point of the defect in the dipole's cell, with a search for lower electronic states, in our DFT code (896 atoms): 91 s on one H100.", "dielectric-dependent r²SCAN hybrid single point of the host alone in the dipole's cell, with a search for lower electronic states, in our DFT code (896 atoms): 83 s on one H100.", "r²SCAN relaxation of the host alone in the perfect supercell, with a search for lower electronic states, in our DFT code (896 atoms): 455 s on 32 vCPUs (AMD EPYC).", "r²SCAN relaxation of the defect in the perfect supercell, with a search for lower electronic states, in our DFT code, 6 runs (896 atoms): 32 to 41 s each on one H100.", "HSE06 single point of the defect in the perfect supercell, with a search for lower electronic states, in our DFT code (896 atoms): 72 s on one H100.", "HSE06 single point of the host alone in the perfect supercell, with a search for lower electronic states, in our DFT code (896 atoms): 61 s on one H200.", "dielectric-dependent r²SCAN hybrid single point of the defect in the perfect supercell, with a search for lower electronic states, in our DFT code (896 atoms): 118 s on one H100.", "dielectric-dependent r²SCAN hybrid single point of the host alone in the perfect supercell, with a search for lower electronic states, in our DFT code (896 atoms): 88 s on one H100."]}